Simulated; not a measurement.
{"formula": "CuMg2GaS4", "space_group": "I-42m", "property": "point defect", "of": {"defect": "Al on Mg's site"}, "method": {"name": "DD-RSH-CAM supercell at one k-point, with the atoms held where r²SCAN left them after a search in PBEsol, and corrected for its size", "program": "VASP 6.6.1, with our DFT code for the band gap and the permittivities, and pydefect 0.10.1 for the correction", "known_error": "Seventeen donors' levels were 0.19 eV from measured ones on average, but the six deeper than 0.1 eV were 0.4 off and the worst 1.7."}, "notes": ["Charges from +1 to −1 were calculated, in a supercell of 48 atoms whose images lie 10.3 Å apart. There, at one mean-value k-point, away from Γ, VASP relaxed eleven defect structures with PBEsol, and then, with r²SCAN, the best at each charge that the defect held. A relaxation stops, often at its first step in the second functional, once it is predicted to gain under 4 meV more in the first or 8 meV in the second, and that gain is counted. One that runs out of steps may have up to 50 meV left. The size correction (after Kumagai and Oba) uses a static permittivity of 7.5 to 7.7 by axis.", "Only the nearest neighbours are listed, so longer bonds may be left out.", "The remaining notes are on the crystal's structure and ground state.", "r²SCAN puts Cu's and Ag's filled d levels too high, so such a compound's gap is typically 0.6 to 1.1 eV too narrow, and can close."], "caution": "Some of these results are doubtful; see the notes after them.", "values": {"host_band_gap_eV": 3.96, "stable_charges": null, "transition_levels": [{"charges": "+1/-1", "above_valence_band_eV": null, "below_conduction_band_eV": null}]}, "structure": {"cell": {"a": 5.494, "c": 10.919}, "sites": [["Cu", "2a", 0, 0, 0], ["Mg", "4d", 0, 0.5, 0.25], ["Ga", "2b", 0, 0, 0.5], ["S", "8i", 0.2464, 0.2464, 0.384]], "relaxed_in": "r²SCAN", "starting_structure": "a calculated one, made by putting other elements into a structure from the Materials Project or the Crystallography Open Database and relaxing it with the learned potential PET-OMat"}, "ground_state": {"method": "r²SCAN", "program": "our DFT code", "energy_above_hull_meV_per_atom": 38, "magnetic_order": "none"}, "notes_on_the_results": {"notes": ["VASP then ran DD-RSH-CAM on four of the defect's structures and on the perfect cell, with the atoms held. Those are the states that were stable in r²SCAN or might become so, and the hybrid hasn't tested any other charge. The valence-band top is the perfect cell's highest level, moved by r²SCAN's step from its k-point to the true top, and the gap of 4.0 eV is DD-RSH-CAM's by our DFT code. DD-RSH-CAM's share of exact exchange falls from 100% at short range to 19% at long range, which is the inverse of the crystal's electronic permittivity, and is half way between at 0.4 Å. In our tests DD-RSH-CAM gives Cu₂O its measured gap, but makes those of CuCl, CuBr and CuI 0.5 to 0.8 eV too wide.", "As the Fermi level rises through the gap, the defect's charge seems to go from +1 to −1. (+1/−1) isn't settled: at a charge of 0, the study in r²SCAN, with self-interaction taken out, traps its electron, and the hybrid binds it less than that study does, and by under 0.6 eV if at all, on a structure from that study. Whatever that state's energy, the charges +1 and −1 cross 3.73 eV above the valence-band top and 0.23 eV below the conduction-band bottom, so the donor level is at least that deep. The charge of −1 may not be stable at all, since the state at a charge of 0 may lie lower.", "Counting from the valence-band top, the study from r²SCAN's energies, in HSE06's gap of 3.0 eV, has (+1/0) at 2.51 eV. That puts (+1/0) 0.44 eV below HSE06's conduction-band bottom. That study's energy at a charge of 0 isn't plain r²SCAN's, whose self-interaction tends to spread a carrier. The trapped electron's energy is taken from its orbital, as calculated in the same structure without that carrier. Not all of that study's levels are settled.", "At a charge of +1, it has 4 S at 2.29 Å, where Mg had 4 S at 2.43 Å. At a charge of −1, it has 4 S at 2.25 to 2.50 Å and 1 Ga at 2.61 Å, where Mg had 4 S at 2.43 Å, and lies 0.4 Å off the site, and one Ga atom has moved 1.3 Å towards the defect's site.", "With self-interaction taken out, the study in r²SCAN traps an electron 0.44 eV from the conduction-band bottom, at a charge of 0. Methods can differ by half an eV or more on such a carrier, even on one structure.", "These further numbers aren't settled. A state at a charge of 0 isn't counted, since a carrier is bound less than in r²SCAN with its self-interaction taken out. If it is counted, then by DD-RSH-CAM's own states, at +1, 0 and −1, the metastable (+1/0) lies 0.07 eV below the conduction-band bottom.", "No starting structure put a second electron into the first one's distortion, so a state with two may lie lower than any here, which would deepen its level or add one."]}, "run_times": {"this_property": ["Our DFT code, r²SCAN DFPT permittivity and Born charges with their ground state (8 atoms, 5×5×5 k-mesh, further k-points of its own for the field's response): 11 s on 16 vCPUs (AMD EPYC).", "Our DFT code, RPA@r²SCAN dielectric matrix at one q-point with its ground state (8 atoms, 4 k-points, 687 empty bands, 150 eV screening cutoff): 11 s on 16 vCPUs (AMD EPYC).", "Our DFT code, DD-RSH-CAM single point (8 atoms, 75 k-points): 32 s on 16 vCPUs (AMD EPYC).", "Our DFT code, DD-RSH-CAM's screened stand-in single point with band energies (8 atoms, 75 k-points, bands at 2 k-points): 47 s on 16 vCPUs (AMD EPYC).", "Our DFT code, r²SCAN single point (8 atoms, 75 k-points): 9 s on 4 vCPUs (Intel Xeon Platinum 8124M).", "Our DFT code, HSE06 single point with band energies (8 atoms, 75 k-points, bands at 2 k-points): 36 s on 16 vCPUs (AMD EPYC).", "Our DFT code, r²SCAN single point with band energies (8 atoms, 147 k-points, bands at 4 k-points): 6 s on 4 vCPUs (Intel Xeon 6975P-C).", "Our DFT code, r²SCAN DFPT Γ-point phonons, permittivity and Born charges with their ground state (8 atoms, 5×5×5 k-mesh, further k-points of its own for the field's response): 28 s on 16 vCPUs (AMD EPYC).", "pydefect, finite-size charge corrections, 16 runs: 2 to 3 s each on 4 vCPUs, summing to 36 s.", "Its runs, timed or not, include those on the perfect crystal, and the semilocal search for the defect's structures."]}}